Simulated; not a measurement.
{"formula": "CdZnO2", "space_group": "Cm", "property": "spin–orbit splittings at the band edges", "method": {"name": "r²SCAN with spin–orbit coupling", "program": "dft", "known_error": "In our tests on 11 semiconductors with no atom heavier than tellurium, r²SCAN's split-off energies were typically 5% under the measured ones (in Carrier and Wei, arXiv:cond-mat/0403409), while its gaps are usually too narrow, and its spin splittings have had only one test against measurement (Sakano et al., arXiv:1205.3005)."}, "notes": ["The bands, and so the gap, were made self-consistent with spin–orbit coupling, with no atom moved.", "Coordinates of k are in the reciprocal axes of the conventional cell.", "The remaining notes are on the crystal's structure and ground state.", "The gap of an oxide of Zn, Cd, In or tetravalent Sn in r²SCAN is often half the real one."], "caution": "The crystal's structure or ground state is in some doubt; see the notes after the results.", "values": {"r²SCAN_gap_without_the_coupling_eV": 0.4, "r²SCAN_gap_with_the_coupling_eV": 0.4, "valence_top_at": "near k = (0.17, 0, −0.08)", "conduction_bottom_at": "Γ", "valence_spin_splitting_meV": 11, "valence_spin_splitting_coefficient_α_eV_Å": "under 0.05", "conduction_spin_splitting_meV": 0, "conduction_spin_splitting_coefficient_α_eV_Å": "under 0.05"}, "structure": {"cell": {"a": 12.443, "b": 3.156, "c": 5.298, "beta": 89.41}, "sites": [["Cd", "2a", 0, 0, 0], ["Cd", "2a", 0.2399, 0, 0.0548], ["Zn", "2a", 0.3644, 0, 0.4908], ["Zn", "2a", 0.6288, 0, 0.538], ["O", "2a", 0.2176, 0, 0.6429], ["O", "2a", 0.4862, 0, 0.7007], ["O", "2a", 0.615, 0, 0.1701], ["O", "2a", 0.8548, 0, 0.2432]], "relaxed_in": "r²SCAN", "starting_structure": "a calculated one from the Alexandria database"}, "ground_state": {"method": "r²SCAN", "program": "dft", "energy_above_hull_meV_per_atom": 85, "magnetic_order": "none"}, "notes_on_the_results": {"notes": ["Without the coupling, neither edge is a threefold level that lies clear of the other bands, so no split-off energy is given.", "Spins at the valence edge: the band's two branches lie 11 meV apart. The edge lies 0.130 Å⁻¹ from Γ, where time reversal makes them meet, and 3.0 meV higher than the band there. Near Γ they have no splitting that is linear in k, or one with a coefficient under 0.05 eV Å. The fit gives about 0.045, which is too small to be resolved here.", "Spins at the conduction edge: the band's two branches lie within 1 meV of each other. Near Γ they have no splitting that is linear in k, or one with a coefficient under 0.05 eV Å. The fit gives about 0.037, which is too small to be resolved here.", "The remaining notes are on the crystal's structure and ground state.", "Another structure of this formula, one from Alexandria in space group Pna2_1, lies 44 meV per atom below the crystal."]}, "run_times": {"this_property": ["r²SCAN+SOC single point with band energies (8 atoms, 162 k-points, with a search for the band edges over many further k-points): 20 s on 16 vCPUs (AMD EPYC)."]}}